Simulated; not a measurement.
{"material": "amorphous Al₀.₉Y₀.₁O₁.₅ on SiGe", "family": "amorphous insulators on silicon, germanium and other cubic channels", "design": {"channel": "SiGe", "host": "Al", "guest": "Y", "share": 0.1, "nitrogen": 0}, "what": "one cell of amorphous Al₀.₉Y₀.₁O₁.₅", "formula": "Al43Y5O72", "method": "Quenched from the melt with the learned potential PET-MAD, which also gave the vibrations, and relaxed with its cell in r²SCAN (our DFT code). The gap with vibrations is from one snapshot, so its difference from the gap at rest is noisy. A gap is at Γ. It passes over one filled level for every 20 anions, and up to as many empty ones that are spread over fewer than ten atoms. Our DFT code is version 0.2.0, and VASP is version 6.6.1, in our patched build r10. PET-MAD gives forces in two ways, as the gradient of its energy and by a quicker direct prediction, which needn't agree with it. This cell was quenched with the gradient, and the glasses in the method's own check against measurements with the direct forces. The optical permittivity is from r²SCAN in VASP.", "check_against_measurements": {"summary": "This method failed its check, against internal photoemission from one group on 12 channels and photoemission from seven groups on silicon. Between channels, a change in the insulator's conduction edge over the channel's valence edge was 0.68 eV off (root mean square), where 0.5 was allowed and predicting no change gives 0.70. A change of insulator was 0.69 eV off for electrons, against 0.64, and 0.87 for holes, against 0.92. Without silica, both were about twice as far off as predicting no change. Against internal photoemission, the conduction edges of insulators other than silica lay 0.5 eV too low on silicon, on average, and 0.5 eV too high on germanium. Barriers for holes were 0.7 eV too high on average, and Al₂O₃'s and HfO₂'s on silicon 0.9 to 2.3 eV too high. Nine of the alloy channels weren't compared, SiGe among them. The channel's gap, which the barrier for electrons subtracts, is unchecked, as are the density, the permittivity and the bonds.", "properties": {}}, "caveats": ["By our own rule, a cell is partly crystallised if its cations' strongest Bragg peak is over half a perfect crystal's. Glassy ones have 0.15 to 0.4 of it, and some lie between.", "The hybrid's gaps of these glasses can miss those of real films by about 2 eV either way. Silica's is 9.9 eV against a measured 8.9 (Afanas'ev and Stesmans, 2000)."], "quench_ps": 14.1, "partly_crystallised": false, "density_g_cm3": 3.221, "optical_permittivity_zz": 2.792, "gap_ev": {"r2scan": 4.228, "hse06": 5.281, "dielectric_dependent_pbe0": 7.08, "dielectric_dependent_pbe0_with_vibrations": 6.919}, "cations": {"Al": {"anions_around": 4.442, "median_bond_angstrom": 1.792}, "Y": {"anions_around": 6.8, "median_bond_angstrom": 2.321}}, "largest_force_left_ev_angstrom": 0.047, "structure_from_learned_potential": {"lattice_angstrom": [[11.255, 0.0, 0.0], [0.0, 11.255, 0.0], [0.0, 0.0, 11.255]], "sites_fractional": [["O", 0.4614, 0.6972, 0.825], ["Al", 0.5015, 0.642, 0.2727], ["O", 0.6161, 0.8573, 0.0059], ["O", 0.4076, 0.1778, 0.1485], ["Al", 0.7443, 0.1704, 0.0527], ["O", 0.3634, 0.2569, 0.9332], ["Al", 0.5249, 0.3853, 0.5889], ["Y", 0.4138, 0.4272, 0.0682], ["O", 0.8851, 0.1923, 0.1556], ["Al", 0.8186, 0.0249, 0.8097], ["O", 0.8867, 0.7925, 0.3911], ["O", 0.5873, 0.7535, 0.6084], ["O", 0.7965, 0.3981, 0.3198], ["Y", 0.1688, 0.237, 0.9849], ["O", 0.4443, 0.9226, 0.4921], ["O", 0.1725, 0.9576, 0.6752], ["O", 0.985, 0.2996, 0.7438], ["O", 0.3322, 0.5952, 0.0097], ["Al", 0.8427, 0.4679, 0.4596], ["Al", 0.8563, 0.3414, 0.1858], ["O", 0.9303, 0.5541, 0.782], ["O", 0.1345, 0.4968, 0.6842], ["O", 0.7958, 0.0407, 0.969], ["O", 0.5538, 0.3461, 0.2246], ["O", 0.6676, 0.1245, 0.1865], ["Al", 0.2697, 0.133, 0.2207], ["Al", 0.927, 0.5682, 0.0785], ["O", 0.6113, 0.442, 0.4657], ["Al", 0.3763, 0.2005, 0.4745], ["Al", 0.4493, 0.7699, 0.5329], ["O", 0.5461, 0.5244, 0.6596], ["Al", 0.0827, 0.7248, 0.108], ["O", 0.7868, 0.8815, 0.1622], ["Al", 0.6399, 0.44, 0.31], ["Al", 0.5336, 0.196, 0.2384], ["O", 0.8354, 0.8089, 0.6002], ["O", 0.3217, 0.858, 0.8906], ["Al", 0.2732, 0.93, 0.0245], ["O", 0.9605, 0.9943, 0.5369], ["Al", 0.2047, 0.667, 0.6458], ["O", 0.1519, 0.3068, 0.5599], ["O", 0.6386, 0.5794, 0.2501], ["O", 0.7492, 0.3711, 0.8172], ["Al", 0.4581, 0.138, 0.9717], ["O", 0.3085, 0.3531, 0.7218], ["Al", 0.5637, 0.586, 0.805], ["O", 0.7519, 0.3352, 0.0671], ["Al", 0.7135, 0.7891, 0.6926], ["O", 0.5018, 0.1435, 0.3874], ["Al", 0.1239, 0.0352, 0.8043], ["Al", 0.7088, 0.4348, 0.9563], ["O", 0.7081, 0.6614, 0.7885], ["O", 0.0681, 0.8523, 0.2221], ["O", 0.3865, 0.545, 0.229], ["O", 0.2631, 0.1921, 0.3664], ["Al", 0.3189, 0.7019, 0.8959], ["Al", 0.9831, 0.1248, 0.2585], ["O", 0.5033, 0.6673, 0.429], ["O", 0.2687, 0.7425, 0.3114], ["O", 0.1879, 0.1806, 0.785], ["O", 0.1418, 0.4149, 0.3364], ["O", 0.5733, 0.9395, 0.2618], ["Al", 0.5187, 0.8842, 0.1256], ["Al", 0.1336, 0.2792, 0.4094], ["O", 0.802, 0.5553, 0.9899], ["O", 0.1693, 0.0284, 0.9572], ["O", 0.9327, 0.693, 0.1662], ["Al", 0.9058, 0.6902, 0.5118], ["Y", 0.9327, 0.1829, 0.6034], ["O", 0.9972, 0.2072, 0.3925], ["Al", 0.2054, 0.8814, 0.2977], ["Al", 0.1407, 0.3358, 0.742], ["Al", 0.0821, 0.9008, 0.5597], ["O", 0.4356, 0.9861, 0.0325], ["O", 0.2222, 0.7842, 0.0705], ["O", 0.7673, 0.1478, 0.725], ["O", 0.9702, 0.0387, 0.7781], ["O", 0.2782, 0.9781, 0.1985], ["O", 0.7057, 0.9862, 0.4301], ["O", 0.5399, 0.2713, 0.6933], ["Al", 0.8439, 0.6547, 0.8714], ["Al", 0.3017, 0.9579, 0.5736], ["O", 0.1233, 0.4017, 0.8923], ["Al", 0.9143, 0.8321, 0.2437], ["Al", 0.7319, 0.9948, 0.2603], ["O", 0.701, 0.9202, 0.7738], ["O", 0.9695, 0.5603, 0.4445], ["O", 0.0352, 0.625, 0.9782], ["Al", 0.6569, 0.2378, 0.789], ["O", 0.4426, 0.0813, 0.8193], ["O", 0.3926, 0.3517, 0.5096], ["O", 0.1926, 0.9369, 0.4485], ["O", 0.6149, 0.1923, 0.9445], ["O", 0.3482, 0.1124, 0.5997], ["O", 0.2764, 0.5725, 0.536], ["O", 0.8624, 0.799, 0.921], ["O", 0.1957, 0.6681, 0.8035], ["Al", 0.7685, 0.8843, 0.0069], ["Al", 0.5494, 0.9929, 0.4071], ["Al", 0.8784, 0.4113, 0.7294], ["Al", 0.3085, 0.6685, 0.1565], ["O", 0.2367, 0.3592, 0.1147], ["O", 0.1188, 0.1556, 0.1806], ["O", 0.8914, 0.0023, 0.303], ["O", 0.8459, 0.3702, 0.5793], ["O", 0.769, 0.5996, 0.5182], ["O", 0.0731, 0.7388, 0.5625], ["O", 0.1513, 0.5978, 0.1839], ["Al", 0.8416, 0.9188, 0.4747], ["Al", 0.1326, 0.4425, 0.1849], ["O", 0.3165, 0.79, 0.6118], ["O", 0.976, 0.4332, 0.1432], ["Al", 0.359, 0.204, 0.7551], ["Al", 0.6125, 0.5994, 0.5297], ["Al", 0.0911, 0.5482, 0.8394], ["Al", 0.2641, 0.4239, 0.5893], ["Y", 0.1544, 0.6047, 0.39], ["Y", 0.5042, 0.8968, 0.8473], ["O", 0.4525, 0.7529, 0.1692], ["O", 0.5657, 0.4849, 0.928]]}, "structure_after_r2scan": {"lattice_angstrom": [[11.233, -0.04, 0.111], [-0.04, 11.373, -0.04], [0.111, -0.04, 11.125]], "sites_fractional": [["O", 0.4616, 0.6983, 0.8313], ["Al", 0.5044, 0.6417, 0.2726], ["O", 0.6154, 0.8595, 0.0026], ["O", 0.4119, 0.172, 0.1467], ["Al", 0.7468, 0.1719, 0.0491], ["O", 0.3641, 0.2532, 0.9338], ["Al", 0.5165, 0.3893, 0.5934], ["Y", 0.4129, 0.4265, 0.0692], ["O", 0.8914, 0.1944, 0.1497], ["Al", 0.8163, 0.0295, 0.8046], ["O", 0.8838, 0.7954, 0.387], ["O", 0.59, 0.7556, 0.6115], ["O", 0.7947, 0.3975, 0.321], ["Y", 0.1682, 0.2344, 0.9899], ["O", 0.4486, 0.9276, 0.4929], ["O", 0.1725, 0.958, 0.6758], ["O", 0.9778, 0.2913, 0.7517], ["O", 0.3328, 0.5918, 0.0101], ["Al", 0.845, 0.4698, 0.4589], ["Al", 0.8576, 0.3402, 0.1855], ["O", 0.9292, 0.5507, 0.7838], ["O", 0.1236, 0.4759, 0.6892], ["O", 0.7955, 0.0414, 0.9664], ["O", 0.5524, 0.3465, 0.2235], ["O", 0.6726, 0.1279, 0.1873], ["Al", 0.2735, 0.1274, 0.2212], ["Al", 0.9265, 0.5673, 0.0793], ["O", 0.6055, 0.4437, 0.4678], ["Al", 0.3749, 0.205, 0.4756], ["Al", 0.4573, 0.7778, 0.5332], ["O", 0.5419, 0.527, 0.6641], ["Al", 0.0852, 0.7205, 0.108], ["O", 0.7875, 0.8815, 0.1576], ["Al", 0.6381, 0.4392, 0.3109], ["Al", 0.5365, 0.1975, 0.2367], ["O", 0.8372, 0.8098, 0.599], ["O", 0.3162, 0.8571, 0.8826], ["Al", 0.2707, 0.9275, 0.0207], ["O", 0.9612, 0.9964, 0.5326], ["Al", 0.2119, 0.6869, 0.6445], ["O", 0.1479, 0.2964, 0.5612], ["O", 0.6398, 0.5764, 0.2499], ["O", 0.7466, 0.3712, 0.8154], ["Al", 0.4587, 0.1358, 0.9724], ["O", 0.3046, 0.3499, 0.7255], ["Al", 0.5629, 0.5879, 0.8107], ["O", 0.7548, 0.3345, 0.066], ["Al", 0.7163, 0.7892, 0.6959], ["O", 0.5031, 0.1481, 0.3881], ["Al", 0.1204, 0.0342, 0.8065], ["Al", 0.7087, 0.4342, 0.9577], ["O", 0.708, 0.6611, 0.7895], ["O", 0.0705, 0.8494, 0.2196], ["O", 0.387, 0.5468, 0.2324], ["O", 0.2649, 0.1925, 0.3655], ["Al", 0.3154, 0.7017, 0.8992], ["Al", 0.9843, 0.1251, 0.2542], ["O", 0.5044, 0.6698, 0.4308], ["O", 0.268, 0.743, 0.3119], ["O", 0.1859, 0.1773, 0.7895], ["O", 0.1412, 0.4153, 0.3398], ["O", 0.5728, 0.9448, 0.2589], ["Al", 0.5171, 0.8845, 0.1245], ["Al", 0.1345, 0.2781, 0.4072], ["O", 0.8013, 0.5547, 0.9918], ["O", 0.1655, 0.0247, 0.9595], ["O", 0.9331, 0.6931, 0.1652], ["Al", 0.9, 0.6929, 0.5057], ["Y", 0.9371, 0.1857, 0.5985], ["O", 0.9965, 0.2085, 0.3886], ["Al", 0.2051, 0.8799, 0.2977], ["Al", 0.1347, 0.3263, 0.749], ["Al", 0.0813, 0.905, 0.5597], ["O", 0.4332, 0.9818, 0.0288], ["O", 0.2265, 0.7788, 0.0657], ["O", 0.7642, 0.1486, 0.7192], ["O", 0.9686, 0.0384, 0.7747], ["O", 0.2795, 0.9745, 0.1976], ["O", 0.7073, 0.9887, 0.4278], ["O", 0.5354, 0.2742, 0.6952], ["Al", 0.8431, 0.6526, 0.8716], ["Al", 0.3034, 0.963, 0.5733], ["O", 0.118, 0.3963, 0.9009], ["Al", 0.9147, 0.8337, 0.2378], ["Al", 0.7338, 0.9958, 0.2557], ["O", 0.7023, 0.9214, 0.7738], ["O", 0.9689, 0.5664, 0.4408], ["O", 0.0382, 0.6215, 0.9783], ["Al", 0.6551, 0.239, 0.7868], ["O", 0.4443, 0.0807, 0.8176], ["O", 0.3863, 0.3553, 0.5111], ["O", 0.1956, 0.9398, 0.448], ["O", 0.6155, 0.1927, 0.9446], ["O", 0.3481, 0.1151, 0.5998], ["O", 0.2703, 0.5735, 0.5473], ["O", 0.8632, 0.7962, 0.9176], ["O", 0.1987, 0.6588, 0.7994], ["Al", 0.7681, 0.8848, 0.0007], ["Al", 0.552, 0.0003, 0.4062], ["Al", 0.8812, 0.4089, 0.7303], ["Al", 0.3108, 0.6668, 0.158], ["O", 0.2371, 0.3579, 0.1189], ["O", 0.1239, 0.1509, 0.181], ["O", 0.8937, 0.0026, 0.2964], ["O", 0.8535, 0.3723, 0.5775], ["O", 0.7667, 0.5992, 0.5165], ["O", 0.0787, 0.7449, 0.5621], ["O", 0.1531, 0.5971, 0.1856], ["Al", 0.8419, 0.9211, 0.4722], ["Al", 0.132, 0.4438, 0.1863], ["O", 0.3235, 0.7983, 0.6137], ["O", 0.9758, 0.4356, 0.1462], ["Al", 0.3613, 0.2054, 0.7585], ["Al", 0.6099, 0.5993, 0.5322], ["Al", 0.091, 0.5405, 0.8383], ["Al", 0.254, 0.4238, 0.5972], ["Y", 0.1576, 0.6041, 0.3939], ["Y", 0.5017, 0.8968, 0.8439], ["O", 0.456, 0.7514, 0.1698], ["O", 0.5662, 0.4856, 0.9319]]}, "run_times": ["r²SCAN and HSE06 on the channel's crystal in our DFT code (8 atoms): 40 s on 16 vCPUs (AMD EPYC).", "melt and quench of the insulator on the channel with PET-MAD, 10 runs (244 atoms): 1,298 to 1,813 s each on 16 vCPUs (AMD EPYC).", "r²SCAN relaxation of the stack in our DFT code, 10 runs (244 atoms): 127 to 325 s each on 16 vCPUs (AMD EPYC, Intel Xeon).", "melt, quench and vibrations of the glass with PET-MAD, on its energy's gradient, 6 runs (120 atoms): 4,502 to 6,477 s each on 4 vCPUs (AMD EPYC).", "r²SCAN relaxation of the glass in our DFT code, 6 runs (120 atoms): 83 to 500 s each on 16 vCPUs (AMD EPYC, Intel Xeon).", "levels of the glass in our DFT code, once with HSE06 and twice with dielectric-dependent PBE0, 6 runs (120 atoms): 126 to 377 s each on 16 vCPUs (AMD EPYC, Intel Xeon)."]}